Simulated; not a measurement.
{"material": "amorphous Si₁₃Te₈₇", "family": "infrared chalcogenide glasses", "design": {"base": "Te", "second": "Si", "second_percent": 13, "third": null, "third_percent": 0, "fourth": null, "fourth_percent": 0}, "nominal_atomic_percent": {"Si": 13.0, "Te": 87.0}, "method": "One cell of this glass, which learned potentials quenched from the melt and DFT then relaxed. One cell's values scatter about the glass's. The melts were cooled under a load, which was chosen to bring six trial glasses near their measured densities. So fast a quench leaves more disorder than a real glass has, and the composition may really crystallise or unmix. VASP then calculated the cells in r²SCAN+rVV10 at one k-point, without spin. A cell counts as relaxed if no force is over 0.15 eV/Å. A learned potential proposes how the ions follow a strain or a field, and directions in which it slides are pinned. That can leave one cell's modulus a fifth too high. The moduli are Voigt's averages, an upper bound. Neighbours are counted within 0.4 Å of the sum of their covalent radii but not across four-membered rings, and their means are over the atoms. The mean bond length averages each kind of bond's median. The formation energy is from the elements' crystals and molecules, whose runs had their own cutoff and k-meshes, with no correction. The electrons' responses are plain r²SCAN's. The spectrum is of independent electrons on a finer mesh, with the empty bands raised by HSE06's shift. Tauc's line is fitted where α is 100,000 to 400,000 per cm. The index is at 1550 nm, from that spectrum alone. The index leaves out the defects' absorption, below the Tauc gap or under 0.25 eV in r²SCAN. A nearly gapless cell's index can be a fifth from the others'.", "check_against_measurements": {"summary": "Against measurements on chalcogenide films and glasses, this method's mean error, and its root-mean-square error in a change, were: density 3% low and 4% (32 cases, and 1 with no value); Young's modulus 14% low and 20% (32 cases); index 7% high and 11% (18 cases); dielectric constant κ 4% high and 24% (8 cases, and 2 with no value); Tauc gap 22% low and 29% (27 cases). Over amorphous materials of all sorts, they were 1% high and 2% for 50 bond lengths, and 1% high and 13% for 53 coordination numbers. Between like materials the Tauc gap did no better than predicting no change. There were too few cases to judge dielectric constant κ. No formation energy or thermal conductivity was compared.", "properties": {"density": {"bar": "met", "least_change_taken_as_resolved": "10%"}, "Young's modulus": {"bar": "missed, with an error in a change of 20%, against a bar of 13% and 44% for predicting no change", "least_change_taken_as_resolved": "22%"}, "refractive index": {"bar": "missed, with an error in a change of 11%, against a bar of 3.5% and 22% for predicting no change", "least_change_taken_as_resolved": "13%"}, "mean bond length": {"bar": "missed, with an error in a change of 2.7% among films, against a bar of 2% and 22% for predicting no change", "least_change_taken_as_resolved": "4%"}, "mean coordination number": {"bar": "missed, with an error in a change of 13% (15% among films), against a bar of 10% and 69% for predicting no change", "least_change_taken_as_resolved": "17%"}}, "failed": {"Tauc gap, between like materials": "an error in a change of 29%, against a bar of 9% and 24% for predicting no change"}}, "atoms_in_the_cell": {"Si": 13, "Te": 87}, "density_g_per_cm3": 5.224, "youngs_modulus_gpa": 19.41, "mean_coordination": 2.4, "mean_bond_length_angstrom": 2.705, "formation_energy_ev_per_atom": 0.085, "refractive_index": 4.079, "tauc_gap_ev": 0.841, "bulk_modulus_gpa": 13.994, "shear_modulus_gpa": 7.649, "hse06_gap_between_levels_at_gamma_ev": 0.466, "failures": ["It gave no response to a field. Its ε∞ was very uneven or far too large, as a level in the gap can make it, and is left out."], "structure_from_the_learned_potential": {"cubic_cell_side_angstrom": 15.215, "positions_angstrom": {"Si": [[0.215, 8.15, 9.095], [8.069, 7.169, 9.83], [9.546, 4.537, 7.752], [3.507, 11.314, 1.095], [5.273, 3.592, 2.975], [14.163, 3.566, 0.448], [9.108, 0.007, 0.451], [1.718, 3.074, 2.706], [0.1, 7.123, 11.182], [10.715, 2.686, 0.212], [15.202, 12.286, 1.831], [15.03, 14.482, 11.871], [0.276, 6.163, 7.839]], "Te": [[7.04, 8.443, 5.54], [13.541, 13.908, 7.38], [4.048, 13.724, 5.446], [1.749, 10.453, 11.868], [13.34, 4.972, 8.365], [2.274, 14.592, 12.416], [3.476, 8.534, 13.097], [2.315, 9.574, 8.993], [9.937, 7.0, 8.202], [13.033, 8.738, 3.095], [5.177, 11.904, 10.92], [4.552, 12.371, 14.31], [12.672, 2.73, 13.835], [10.423, 5.029, 1.131], [1.845, 12.521, 6.634], [13.374, 13.465, 3.118], [5.61, 1.026, 12.353], [2.534, 6.317, 11.294], [14.536, 9.328, 5.98], [7.546, 2.656, 3.39], [5.66, 7.848, 9.418], [3.096, 8.907, 6.253], [9.867, 10.989, 7.152], [7.623, 6.705, 3.543], [7.519, 11.074, 1.536], [12.174, 1.021, 8.268], [11.114, 12.079, 1.997], [10.572, 13.402, 5.829], [0.707, 4.922, 14.476], [15.16, 6.565, 5.363], [8.874, 1.849, 13.924], [5.925, 4.515, 0.683], [5.818, 3.151, 9.129], [8.397, 13.71, 4.04], [3.754, 1.577, 2.906], [12.502, 11.045, 11.559], [11.154, 12.793, 9.89], [5.741, 7.191, 1.509], [11.05, 7.401, 4.745], [11.819, 9.007, 0.605], [8.145, 5.106, 11.357], [8.49, 9.435, 10.841], [10.502, 14.877, 11.658], [5.936, 11.356, 8.348], [10.18, 13.065, 14.797], [12.849, 4.538, 2.409], [14.617, 8.611, 13.075], [7.519, 13.107, 11.825], [6.512, 6.622, 13.029], [3.867, 5.206, 4.308], [0.576, 10.086, 2.876], [5.151, 10.605, 2.921], [1.718, 1.404, 8.799], [0.127, 1.572, 1.459], [2.196, 4.791, 8.68], [0.022, 14.943, 5.369], [10.407, 8.264, 12.523], [9.647, 9.764, 4.677], [13.863, 2.16, 5.113], [8.543, 7.759, 14.578], [5.046, 1.172, 15.145], [2.137, 5.369, 1.762], [3.937, 3.216, 12.114], [6.731, 14.457, 0.982], [10.399, 1.32, 6.083], [1.793, 2.018, 13.466], [8.25, 0.049, 10.111], [13.655, 14.446, 13.998], [5.6, 14.072, 7.722], [6.568, 10.417, 14.243], [13.297, 9.326, 8.446], [10.799, 4.072, 5.611], [4.892, 6.869, 6.886], [2.126, 9.271, 0.453], [4.224, 1.834, 7.254], [14.363, 1.293, 10.582], [13.594, 5.294, 11.122], [2.259, 13.395, 1.979], [6.884, 0.537, 5.184], [14.583, 11.897, 14.628], [14.86, 12.298, 10.502], [2.204, 13.856, 9.195], [12.682, 6.827, 14.305], [10.203, 3.123, 9.678], [7.167, 4.189, 6.932], [10.731, 1.026, 2.1], [1.088, 3.475, 5.158]]}}, "structure_relaxed_by_dft": {"cubic_cell_side_angstrom": 15.389, "positions_angstrom": {"Si": [[0.453, 8.306, 9.312], [8.207, 7.143, 9.985], [9.698, 4.636, 7.791], [3.513, 11.39, 0.962], [5.298, 3.62, 3.086], [14.276, 3.628, 0.407], [9.068, 15.364, 0.379], [1.815, 3.03, 2.622], [0.357, 7.268, 11.445], [10.766, 2.717, 0.226], [15.297, 12.18, 1.69], [15.104, 14.631, 12.17], [0.563, 6.431, 7.89]], "Te": [[6.393, 9.342, 5.974], [13.515, 14.052, 7.377], [4.124, 14.058, 5.721], [1.651, 10.781, 11.914], [13.977, 5.038, 8.629], [2.068, 14.724, 13.084], [3.758, 9.138, 13.104], [2.493, 9.8, 9.369], [9.716, 7.146, 7.997], [12.684, 8.738, 3.137], [5.537, 11.853, 10.633], [4.618, 12.203, 14.237], [12.723, 2.77, 14.021], [10.569, 5.068, 1.202], [2.014, 12.737, 7.052], [13.499, 13.329, 3.071], [5.259, 0.951, 12.19], [2.721, 6.688, 12.174], [15.069, 9.625, 6.005], [7.608, 2.779, 3.521], [5.721, 7.604, 9.782], [3.507, 8.704, 6.451], [10.793, 11.27, 6.699], [6.794, 7.048, 4.424], [7.6, 11.415, 1.436], [12.363, 1.091, 8.278], [11.172, 12.138, 1.996], [10.867, 13.913, 5.611], [0.681, 5.014, 14.689], [0.006, 6.873, 5.464], [8.988, 1.868, 14.048], [6.14, 4.896, 1.051], [5.961, 3.166, 9.587], [8.453, 13.881, 4.024], [3.893, 1.545, 2.588], [12.571, 11.203, 11.561], [11.015, 12.833, 9.952], [5.627, 7.531, 1.916], [10.242, 7.753, 4.025], [11.885, 9.139, 0.492], [8.497, 5.1, 11.541], [8.621, 9.444, 10.961], [10.739, 14.992, 11.685], [6.957, 11.708, 8.279], [10.153, 13.151, 14.993], [12.994, 4.471, 2.442], [14.601, 8.678, 13.194], [7.397, 13.286, 12.1], [6.726, 6.573, 13.241], [3.64, 4.982, 4.461], [0.356, 9.879, 2.592], [5.209, 10.8, 2.786], [1.69, 1.324, 9.151], [0.181, 1.538, 1.257], [2.53, 4.953, 8.415], [0.093, 14.837, 5.483], [10.563, 8.347, 12.625], [9.154, 10.225, 4.723], [14.047, 1.613, 4.335], [8.733, 7.806, 14.739], [5.216, 1.397, 15.019], [2.172, 5.379, 1.793], [3.841, 3.266, 12.125], [6.626, 14.67, 0.709], [10.459, 1.52, 6.218], [1.558, 2.02, 13.857], [8.268, 0.099, 10.559], [13.531, 14.514, 14.154], [5.842, 14.359, 7.859], [6.824, 10.324, 14.423], [13.791, 9.545, 8.47], [11.167, 4.21, 5.787], [4.782, 6.387, 7.399], [2.106, 9.36, 0.337], [4.389, 1.758, 7.716], [14.501, 1.203, 10.711], [14.848, 4.908, 11.301], [2.161, 13.341, 1.941], [7.025, 0.551, 5.231], [14.507, 11.965, 14.667], [14.902, 12.551, 10.62], [2.307, 14.075, 9.551], [12.791, 6.881, 14.492], [10.581, 3.457, 9.79], [7.325, 3.915, 7.16], [10.708, 0.989, 2.062], [0.949, 3.201, 4.978]]}}, "run_times": ["melt and quench on a learned NEP in LAMMPS, and an anneal on PET-MAD-S 1.6, 6 runs (100 atoms): 871 to 1,377 s each on 4 vCPUs (AMD EPYC).", "r²SCAN+rVV10 relaxation in VASP, 6 runs (100 atoms): 1,173 to 4,879 s each on 16 vCPUs (AMD EPYC).", "r²SCAN response to a field in VASP, with no result, 3 runs: 126 to 134 s each on 16 vCPUs (AMD EPYC).", "r²SCAN+rVV10 elastic constants in VASP, 6 runs (100 atoms): 860 to 2,123 s each on 16 vCPUs (AMD EPYC, Intel Xeon).", "HSE06 levels in VASP, 4 runs (100 atoms): 212 to 363 s each on 16 vCPUs (AMD EPYC).", "r²SCAN optical spectrum in VASP, 4 runs (100 atoms): 506 to 1,250 s each on 16 vCPUs (AMD EPYC).", "r²SCAN response to a field in VASP (100 atoms): 4,413 s on 16 vCPUs (AMD EPYC).", "r²SCAN+rVV10 force constants in VASP (100 atoms): 816 s on 16 vCPUs (AMD EPYC)."]}